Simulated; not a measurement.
{"formula": "CsTlRuCl6", "space_group": "P312", "property": "refractive index and optical absorption", "method": {"name": "r²SCAN+rVV10 by independent particles, moved to HSE06's gap, without excitons, local fields, phonons or spin–orbit coupling", "program": "dft", "known_error": "In our tests on 54 crystals with direct gaps over 1.2 eV, it missed the refractive index measured below the gap by 3% on average, while Abbe numbers were about a quarter too high, and absorption near the edge was often only half the measured."}, "notes": ["If p, d or f levels of Tl form a band edge, spin–orbit coupling mixes them, which can brighten a weak or forbidden transition, though not one that parity forbids.", "The onsets share the error of HSE06's gap. In our tests on 13 compounds of Ru, Rh or Os without moments, to which it gave under 2.3 eV, HSE06's gap was always wider than the measured one, by 0.35 eV on average.", "In our tests on five halides of Tl or Pb, HSE06's gap with the coupling was 0.4 to 1.0 eV narrower than the measured one."], "caution": "Some of these results are doubtful; see the notes after them.", "values": {"refractive_index_at_long_wavelengths": 2.46, "electronic_permittivity": 6.25, "refractive_index_at_589_nm": 0.69, "refractive_index_at_589_nm_by_polarisation": {"across c": 0.09, "along c": 1.91}, "birefringence_at_long_wavelengths": 0.929, "birefringence_at_589_nm": 1.826, "abbe_number": null, "onset_of_direct_absorption_at_1_per_μm_eV": 1.45, "onset_above_band_gap_eV": 0.13, "onset_of_direct_absorption_at_10_per_μm_eV": 1.45, "direct_absorption_at_589_nm_per_μm": 16, "efficiency_of_an_ideal_solar_cell_0.5_μm_thick_by_direct_absorption_percent": 12.8}, "structure": {"cell": {"a": 6.702, "c": 7.494}, "sites": [["Cs", "1a", 0, 0, 0], ["Tl", "1d", "1/3", "2/3", 0.5], ["Ru", "1f", "2/3", "1/3", 0.5], ["Cl", "6l", 0.3821, 0.0427, 0.6804]], "relaxed_in": "r²SCAN+rVV10", "starting_structure": "a calculated one from the Alexandria database"}, "ground_state": {"method": "r²SCAN+rVV10", "program": "dft", "energy_above_hull_meV_per_atom": 113, "magnetic_order": "none"}, "notes_on_the_results": {"notes": ["Every transition is moved up by 0.57 eV, which makes the least direct gap 1.45 eV, as in HSE06. The band gap in HSE06 is 1.32 eV, and without phonons nothing is absorbed between the two.", "The transition across r²SCAN+rVV10's least direct gap, at M, is weak: its Kane energy 2|p|²/m is 0.25 eV, as a mean over polarisations (0.37 across c and 0.00 along c). The first transition at that point whose mean Kane energy is 1 eV or more lies 3.02 eV higher. But absorption is strong just above that gap, so the transition across the least direct gap doesn't describe the edge.", "The polarisations' onsets lie close together: their spread, from where one reaches 1 per μm to where all do, is 0.02 eV.", "Up to 8 eV, the mean ε₂, smoothed by 0.1 eV, has 5 peaks, of which the lowest in energy and the most prominent are 24 at 1.5 eV, 2.8 at 4.4 eV, 3.7 at 5.8 eV and 5.1 at 6.9 eV.", "Light of 589 nm lies above the direct gap, so the index there is the real part of a complex one, which we haven't tested and which can change fast with the wavelength. The mean index rises by 0.7488 from 656 to 486 nm, for an Abbe number of -0.4, which doesn't count, since the crystal absorbs at or near those wavelengths.", "The mean indices, the absorption, its onsets and the efficiency are from n and k averaged over the three principal polarisations, whose permittivities are the eigenvalues of the complex tensor. The electronic permittivity is the mean of those eigenvalues in the static limit, and so needn't be the mean index squared. At 589 nm the three polarisations have indices of 0.09, 0.09 and 1.91, and coefficients 4πk/λ of 24, 24 and 0.21 per μm. Where the polarisations differ much, a real film or powder can be far from their mean, depending on its grains' size and orientation. For the first and second polarisations, ε₁ is negative, and a flat face would reflect 86% of the light, so the coefficient says how fast light dies away inside the crystal, and not how much of a beam is absorbed. Strong transitions at lower photon energies push at least one polarisation's ε₁ near or below zero there. Local fields and those transitions' lifetimes would move and weaken that resonance, so the values at this wavelength are only rough.", "Sunlight (AM1.5G) offers 35.3 mA/cm² above the band gap of 1.32 eV, of which a film 500 nm thick on a mirror, with no reflection at its front, absorbs 13.9 by direct transitions. With only the radiative loss of a perfect absorber with that gap, a film's efficiency would be 12.8%.", "At photon energies where a polarisation has a negative ε₁ and an ε₂ under 0.05, it reflects light and hardly absorbs it, so its k counts as zero in the absorption, the onsets and the efficiency. That holds for a uniform film, and for these smeared lines, which have no far tails. Lines with tails could absorb much of that light, and so could a film of very fine grains, unless all three ε₁ are negative. Counting that k would raise the efficiency from 12.8 to 21.9%. Part of the solar current comes from photon energies at which a polarisation has a negative ε₁, and a flat face would reflect over 90% of its light. Leaving those k out would lower the efficiency from 12.8 to 10.3%.", "Spin–orbit coupling, which is left out, narrows the least direct gap by 0.13 eV, and may move the onsets by as much.", "The remaining notes are on the crystal's structure and ground state.", "At its size, the gap in r²SCAN+rVV10 is typically 20 to 40% too narrow, by our tests, and can be under half the real one."]}, "run_times": {"this_property": ["HSE06 single point with band energies (9 atoms, 4×4×4 k-mesh, bands at 1 k-point): 45 s on 16 vCPUs (Intel Xeon).", "r²SCAN+rVV10 single point with independent-particle optics (9 atoms, 150 k-points, 75-point k-mesh for the optics, 96 bands, k·p interpolation between the k-points): 58 s on 4 vCPUs (Intel Xeon).", "r²SCAN+rVV10 single point with independent-particle optics (9 atoms, 150 k-points, 1 k-point for the optics, 21 empty bands): 56 s on 4 vCPUs (Intel Xeon).", "Together these used 20 vCPU-minutes."]}}